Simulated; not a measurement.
{"formula": "Ti2Nb3Cu2", "space_group": "C2/m", "property": "Bader charges", "method": {"name": "r²SCAN, with Bader's analysis of the density", "program": "our DFT code", "known_error": "In our tests on over 100 crystals, our DFT code's and VASP's mean charges of an element differed by 0.01 e in the median, and by about 0.3 e at most, in perchlorates, where our DFT code's match a calculation with all the electrons."}, "notes": ["A Bader charge is not an oxidation state: in a salt it's usually smaller, and in an alloy it also counts how the atoms share the space.", "Our own script averages the atoms' charges, and gives any maximum of the density on a bond between two like atoms of a non-metal or metalloid to those atoms.", "Electrons between the atoms, as in an electride, count as an atom's unless the density has a maximum there.", "The remaining notes are on the crystal's structure and ground state.", "r²SCAN can give a metal moments that are too large, or that the real one lacks, and can choose the wrong order."], "caution": "The crystal's structure or ground state is in some doubt; see the notes after the results.", "values": {"mean_charges_e": {"Ti": 1.04, "Nb": -0.1, "Cu": -0.9}, "mean_basin_volumes_Å3": {"Ti": 11.9, "Nb": 18.4, "Cu": 16.3}}, "structure": {"cell": {"a": 18.032, "b": 4.443, "c": 2.786, "beta": 90.7}, "sites": [["Ti", "4i", 0.1619, 0, 0.4388], ["Nb", "2a", 0, 0, 0], ["Nb", "4i", 0.4248, 0, 0.307], ["Cu", "4i", 0.2876, 0, 0.9702]], "relaxed_in": "r²SCAN", "starting_structure": "a calculated one from the Alexandria database"}, "ground_state": {"method": "r²SCAN", "program": "our DFT code", "energy_above_hull_meV_per_atom": 86, "magnetic_order": "ferromagnetic", "kind_of_order_is_decided_in_this_method": false}, "notes_on_the_results": {"notes": ["The remaining notes are on the crystal's structure and ground state.", "The magnetic order is undecided, since the lowest states are too close to rank with confidence."]}, "run_times": {"this_property": ["Our DFT code, r²SCAN single point with Bader charges (7 atoms, 960 k-points, spin-polarised): 87 s on 16 vCPUs (Intel Xeon)."]}}